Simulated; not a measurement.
{"formula": "Na2Mg(CO3)2", "space_group": "R-3", "property": "surface energy and band edges", "of": {"face": "(0 0 0 1)", "termination": "Na, with CO3 at 0.94 Å beneath it as cut"}, "method": {"name": "r²SCAN on a slab, with HSE06 for the band edges that are marked so", "program": "dft", "known_error": "In our tests on ten faces, ionisation energies were on average 0.4 eV off in HSE06 and 0.8 in r²SCAN, and up to 1.1 and 1.7 too low (MgO), and seven faces' affinities 0.3 and 0.4 eV off on average, and up to 0.9 and 1.2; the surface energy is untested."}, "notes": ["The band edges are the crystal's own, and leave out the face's states in the gap.", "The cut breaks 28.5 Na–O (2.55 Å) bonds per nm², for the two new faces together.", "The slab is bare and stoichiometric. A learned potential (PET-OMat) chose its cut and starting positions, from which r²SCAN relaxed it, with its middle held. A reconstruction may have been missed.", "The remaining notes are on the crystal's structure and ground state.", "The gap in r²SCAN is typically 20 to 30% too narrow, by our tests."], "values": {"surface_energy_J_per_m2": 0.34, "ionisation_energy_eV": 5.14, "electron_affinity_eV": -0.14, "ionisation_energy_hse06_eV": 6.09, "electron_affinity_hse06_eV": -0.49, "filled_surface_states_above_valence_top_eV": 0.17, "tensile_surface_stress_averaged_over_directions_N_per_m": -1.4, "outer_atoms_move_out_from_slab_middle_A": {"Na": -0.43}}, "structure": {"cell": {"a": 4.929, "c": 16.25}, "sites": [["Na", "6c", 0, 0, 0.1979], ["Mg", "3a", 0, 0, 0], ["C", "6c", 0, 0, 0.4097], ["O", "18f", 0.0432, 0.451, 0.2556]], "relaxed_in": "r²SCAN", "starting_structure": "a measured one from the Crystallography Open Database", "slab": {"atoms": 33, "thickness_A": 16.3, "surface_cell": {"a": 4.93, "b": 4.93, "gamma": 120.0}}}, "ground_state": {"method": "r²SCAN", "program": "dft", "energy_above_hull_meV_per_atom": 0, "magnetic_order": "none"}, "run_times": {"this_property": ["The learned potential PET-OMat, first guess at the structure, which DFT may not use (11 atoms): 13 s on 4 vCPUs (Intel Xeon).", "The learned potential PET-OMat, screening and relaxations of candidate slabs, 3 runs (at most 128 atoms): from 2.2 min (1 face) to 10 min (13 faces) on 16 vCPUs (AMD EPYC), summing to 15 min.", "r²SCAN relaxation in a fixed cell (22 atoms, 16 k-points, cell with vacuum, 5 steps): 13 s on 4 vCPUs (Intel Xeon 6975P-C).", "r²SCAN relaxation in a fixed cell, 5 runs (cell with vacuum): from 9 s (33 atoms, 16 k-points, 3 steps) to 37 s (66 atoms, 8 k-points, 7 steps) on 16 vCPUs (AMD EPYC), summing to 98 s.", "r²SCAN single point, 7 runs: from 4 s (11 atoms, 5×5×5 k-mesh) to 17 s (33 atoms, 6 k-points, cell with vacuum) on 4 vCPUs, summing to 79 s.", "r²SCAN single point, 5 runs (cell with vacuum): from 8 s (44 atoms, 6 k-points) to 22 s (66 atoms, 15 k-points) on 16 vCPUs (AMD EPYC), summing to 74 s.", "r²SCAN single point with band energies, 3 runs (cell with vacuum): from 12 s (33 atoms, 25 k-points, bands at 14 k-points) to 35 s (55 atoms, 20 k-points, bands at 29 k-points) on 16 vCPUs (AMD EPYC), summing to 75 s.", "r²SCAN single point with band energies, 2 runs (11 atoms, bands at 1 k-point): 6 s (4×4×4 k-mesh) and 6 s (81 k-points) on 4 vCPUs (AMD EPYC).", "HSE06 single point (11 atoms, 4×4×4 k-mesh): 7 s on 16 vCPUs (AMD EPYC).", "HSE06 single point, 3 runs (cell with vacuum): from 10 s (22 atoms, 9 k-points) to 45 s (44 atoms, 6 k-points) on 16 vCPUs (AMD EPYC), summing to 75 s.", "Together these used 5.6 vCPU-hours.", "These runs were for 3 cuts of its faces together."]}}